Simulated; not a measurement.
{"material": "amorphous Hf₅₉Si₄₁ oxynitride with 33% N", "nominal_atomic_percent": {"Hf": 21.72, "N": 20.85, "O": 42.34, "Si": 15.09}, "how_its_cells_were_made": "The learned potential PET-MAD-S 1.6 cooled 6 melts of about 100 atoms (starting temperature 4200 to 4500 K) at 92 to 98 K/ps, with its pressure corrected to DFT's, to 45% of their starting temperature, and then to 300 K in a few ps. VASP, in r²SCAN+rVV10 without spin, then relaxed each glass's atoms and volume at 0 K. Springs kept the hot anions from pairing. So fast a quench leaves more disorder than a real glass has, and the composition may really crystallise or unmix.", "cell": "Number 2 of 6. One cell's values scatter about the glass's.", "atoms_in_the_cell": {"Hf": 23, "N": 22, "O": 43, "Si": 15}, "structure": {"method": "A learned potential's quench, last relaxed in r²SCAN+rVV10 by our DFT code.", "cubic_cell_side_angstrom": 10.9, "positions_angstrom": {"Hf": [[5.62, 9.7, 3.83], [10.05, 2.11, 9.91], [6.21, 6.92, 5.52], [3.01, 7.03, 10.07], [4.77, 4.03, 5.13], [1.38, 4.9, 1.02], [7.86, 7.13, 8.32], [9.87, 6.91, 0.49], [0.94, 0.93, 2.37], [0.21, 6.23, 3.53], [10.0, 5.99, 6.45], [2.59, 6.26, 6.51], [3.31, 7.09, 3.4], [1.72, 4.13, 8.63], [7.58, 3.03, 7.85], [3.65, 9.08, 7.03], [3.05, 1.3, 7.6], [6.35, 2.51, 10.67], [1.02, 9.27, 5.54], [1.19, 3.05, 5.32], [10.35, 9.23, 8.37], [6.7, 10.48, 8.23], [6.29, 6.21, 0.68]], "N": [[4.28, 6.01, 5.03], [8.41, 6.04, 10.13], [8.51, 10.56, 0.58], [7.71, 5.9, 2.31], [0.29, 10.11, 1.39], [9.66, 7.91, 2.51], [2.0, 5.53, 2.81], [10.09, 8.54, 10.29], [2.65, 10.87, 6.01], [8.79, 4.73, 7.76], [3.18, 2.55, 5.38], [3.08, 7.38, 8.13], [10.83, 4.05, 9.84], [7.2, 8.08, 1.04], [4.52, 6.16, 1.79], [0.25, 2.48, 3.58], [2.65, 8.03, 5.43], [7.44, 0.45, 6.37], [8.33, 3.2, 9.91], [5.3, 9.06, 8.4], [3.68, 4.63, 7.49], [5.11, 0.68, 4.59]], "O": [[9.53, 2.02, 5.51], [0.89, 5.56, 7.54], [9.96, 1.77, 1.0], [2.65, 0.72, 3.31], [10.07, 10.42, 6.57], [5.95, 10.21, 10.52], [8.18, 9.18, 8.38], [0.87, 4.99, 5.21], [5.93, 3.86, 8.85], [10.83, 7.51, 5.34], [1.74, 1.66, 0.7], [3.74, 8.74, 10.8], [8.39, 3.35, 3.46], [7.06, 8.07, 3.87], [1.24, 9.2, 7.55], [1.26, 2.51, 7.32], [6.75, 5.06, 4.7], [2.77, 2.45, 9.43], [1.07, 6.75, 0.2], [8.07, 7.05, 6.32], [8.95, 0.88, 3.16], [5.02, 0.87, 7.23], [5.0, 6.13, 9.8], [3.21, 3.61, 1.11], [2.57, 5.05, 10.16], [9.88, 7.31, 7.98], [5.34, 8.75, 5.73], [3.4, 10.65, 8.94], [10.55, 0.08, 9.68], [6.82, 1.38, 9.05], [9.24, 1.67, 7.94], [5.77, 4.17, 0.81], [6.06, 6.13, 7.48], [4.74, 3.68, 3.22], [9.34, 5.46, 4.48], [6.25, 2.85, 6.11], [4.58, 1.6, 0.17], [1.27, 8.01, 3.03], [10.46, 5.3, 1.78], [7.27, 1.92, 1.35], [4.17, 8.85, 3.01], [0.21, 10.19, 3.88], [6.54, 10.37, 2.23]], "Si": [[3.41, 0.94, 4.73], [10.11, 10.04, 0.11], [9.17, 4.63, 9.46], [3.13, 2.24, 0.12], [4.51, 9.68, 9.77], [7.94, 7.59, 2.56], [5.03, 5.18, 8.4], [4.48, 4.45, 1.84], [7.01, 9.76, 0.83], [5.99, 1.21, 5.92], [9.1, 0.8, 6.53], [9.5, 2.25, 3.87], [0.06, 9.07, 2.67], [8.02, 4.92, 3.67], [8.58, 1.05, 1.57]]}}, "density": {"method": "The volume that VASP's r²SCAN+rVV10 gave after the learned potential's quench.", "known_error": "It was 4% from the measured density (root mean square) in 45 oxide glasses and dense films.", "g_per_cm3": 7.08}, "thermal_conductivity": {"method": "Calculated by the harmonic theory of Allen and Feldman, in r²SCAN+rVV10 without spin, by our plane-wave PAW DFT code. That relaxed the cell's atoms again at its volume, to 0.003 eV/Å, and found its force constants by perturbation theory, at 500 eV and Γ. They were interpolated to 4×4×4 wavevectors, with the long-ranged forces of the Born charges. A mode's diffusivity sums its couplings to the others by the heat flux, and we gave that sum's delta function a Gaussian's standard deviation of 1.3 meV, which is four spacings of the lower half of the modes. The modes have Bose–Einstein statistics, and the structure is frozen at every temperature. Anharmonicity, the long free paths of sound waves, any electrons' heat and a film's interfaces are left out.", "known_error": "It usually reads low, and it failed its check on films. For about 55 bulk oxide glasses at room temperature, it gave a median 0.8 of the measured value, and 0.65 to 1.1 for eight in ten. About a quarter of those were measured as diffusivities, which we multiplied by our own heat capacities. For 19 oxide and nitride films the median was 0.8 too, but that range was 0.5 to 1.6, and it predicted the changes between one laboratory's films no better than assuming none. In–Zn and In–Ga–Zn oxides read 0.45 to 0.75, and no oxide of Hf or Zr could be checked. Other temperatures are nearly unchecked, and the cold values can be much lower still, as Si₃N₄'s was at 100 K.", "at_300_k_w_per_m_k": 0.639, "along_x_y_and_z_at_300_k_w_per_m_k": [0.634, 0.634, 0.651], "by_temperature_w_per_m_k": {"100 K": 0.307, "150 K": 0.424, "200 K": 0.515, "250 K": 0.585, "300 K": 0.639, "400 K": 0.713, "500 K": 0.757, "600 K": 0.785}}, "dielectric_response": {"method": "Perturbation theory in r²SCAN+rVV10 by our DFT code, on a shifted 2×2×2 mesh, with the ions' part from the harmonic modes at Γ. One soft mode can dominate that part in a cell.", "known_error": "These weren't themselves checked against measurements. In 356 oxide cells both constants were a median 2% above those of a method in VASP, whose static constant erred by about 25% against measured oxides. That one was 1.6 to 1.8 times too high for five of nine films with much La or Zr, and only 0.4 to 0.6 of the four highest measured constants, those of Nb₂O₅, SrTa₂O₆, LaLuO₃ and a bismuth borate.", "electronic_dielectric_constant": 4.37, "static_dielectric_constant": 15.9, "mean_born_charges_e": {"Hf": 4.75, "N": -2.78, "O": -2.31, "Si": 3.42}}, "run_times": ["r²SCAN+rVV10 relaxation, perturbation theory with a field and Allen–Feldman sums in our DFT code (103 atoms): 723 s on 16 vCPUs (AMD EPYC)."]}